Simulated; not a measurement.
{"formula": "BaCaPtSi3", "space_group": "Fmmm", "property": "relaxed structure and formation energy", "method": {"name": "r²SCAN", "program": "dft", "known_error": "On alloys and other crystals with few anions or none in our tests, it missed measured formation enthalpies by 0.05 eV per atom and volumes by 1.5% on average. Its competing phases and elements may have used any of our builds. Put on one zero, their energies agreed within 0.13 meV per atom in nine of ten, but about one magnetic run in fifty ended in another state."}, "notes": ["A learned potential took the relaxation's first steps, and DFT finished it. No distortion of lower symmetry was looked for, except any that an order of spins or orbitals brings, so the crystal may be unstable against one.", "The values with spin–orbit coupling rest on a further run, with no atom moved. All the others leave it out.", "The hull is built from a list of measured and predicted phases of these elements, in the same method. Most of those were relaxed by a learned potential and then loosely by DFT, which in a few left the potential's cell as it was.", "In our tests the cohesive energies of 22 transition metals missed by 0.4 eV per atom on average, and a compound carries its elements' errors in proportion.", "The states at the Fermi level are averaged over about 0.1 eV.", "A label such as Si1 counts that element's sites, in the structure's order.", "The formation energy is relative to bcc Ba, fcc Ca, fcc Pt and diamond Si.", "Our list of phases has no other structure of this formula, so none was compared."], "structure": {"cell": {"a": 8.286, "b": 9.407, "c": 14.378}, "sites": [["Ba", "8f", 0.25, 0.25, 0.25], ["Ca", "8h", 0, 0.2426, 0], ["Pt", "8i", 0, 0, 0.1634], ["Si", "8i", 0, 0, 0.3353], ["Si", "16n", 0.2502, 0, 0.4191]], "relaxed_in": "r²SCAN", "before_relaxation": {"source": "a calculated one from the Open Quantum Materials Database", "space_group": "Fmmm", "cell": {"a": 8.333, "b": 9.413, "c": 14.418}, "sites": [["Ba", "8f", 0.25, 0.25, 0.25], ["Ca", "8h", 0, 0.2435, 0], ["Pt", "8i", 0, 0, 0.1627], ["Si", "8i", 0, 0, 0.3351], ["Si", "16n", 0.2494, 0, 0.4191]]}}, "values": {"formation_energy_eV_per_atom": -0.745, "energy_above_hull_meV_per_atom": 62, "cohesive_energy_eV_per_atom": 4.71, "band_gap_eV": 0.0, "states_at_fermi_level_per_eV_per_atom": 0.44, "unenhanced_sommerfeld_coefficient_mJ_per_K2_per_mol_of_atoms": 1.04, "density_g_per_cm3": 5.41, "volume_Å3_per_atom": 23.35, "magnetic_order": "none", "formation_energy_with_spin_orbit_eV_per_atom": -0.739, "band_gap_with_spin_orbit_eV": 0.0, "states_at_fermi_level_with_spin_orbit_per_eV_per_atom": 0.41, "dimensions_of_bonding": 3, "is_polar": false, "nearest_neighbours_Å": {"Si–Si": 2.33, "Pt–Si": 2.39, "Ca–Pt": 3.28, "Ba–Si": 3.37}, "neighbours": {"Ba": "8 Si (4 at 3.37 and 4 at 3.38 Å), 4 Pt at 3.37 Å, 2 Ba at 4.14 Å and 4 Ca at 4.15 Å", "Ca": "2 Pt at 3.28 Å and 10 Si (4 at 3.29 and 6 at 3.39 Å)", "Pt": "3 Si (2 at 2.39 and 1 at 2.47 Å), 2 Ca at 3.28 Å and 4 Ba at 3.37 Å", "Si1": "2 Si at 2.40 Å, 1 Pt at 2.47 Å, 4 Ba at 3.37 Å and 2 Ca at 3.39 Å", "Si2": "2 Si at 2.33 and 2.40 Å, 1 Pt at 2.39 Å, 4 Ca (2 at 3.29 and 2 at 3.39 Å) and 2 Ba at 3.38 Å"}, "lowest_mixture_of_other_formulas": [{"formula": "Ca2PtSi3", "space_group": "P6/mmm", "share_of_atoms": 0.5, "formation_energy_eV_per_atom": -0.848, "structure_is_by_analogy": true}, {"formula": "BaSi2", "space_group": "Pnma", "share_of_atoms": 0.25, "formation_energy_eV_per_atom": -0.456, "structure_is_from": "the Materials Project"}, {"formula": "BaPtSi", "space_group": "P2_13", "share_of_atoms": 0.25, "formation_energy_eV_per_atom": -1.078, "structure_is_from": "the Materials Project"}], "energy_above_that_mixture_meV_per_atom": 62}, "notes_on_the_results": {"notes": ["No moments survive from a start with parallel spins."]}, "run_times": {"relaxation_and_ground_state": ["The learned potential PET-MAD, first guess at the structure, which DFT may not use (12 atoms): 10 s on 4 vCPUs (Intel Xeon).", "r²SCAN single point, 3 runs (12 atoms): from 15 s (128 k-points, light settings) to 26 s (128 k-points, spin-polarised, light settings) on 4 vCPUs (Intel Xeon), summing to 65 s.", "r²SCAN single point (12 atoms, 360 k-points): 4 s on 16 vCPUs (AMD EPYC).", "r²SCAN relaxation, 2 runs (12 atoms): 6 s (147 k-points, 6 steps) and 8 s (360 k-points, 4 steps) on 16 vCPUs (AMD EPYC).", "r²SCAN single point with band energies (12 atoms, 189 k-points, bands at 136 k-points): 22 s on 16 vCPUs (Intel Xeon).", "r²SCAN single point with density of states (12 atoms, 75 k-points, 600-point k-mesh for the density of states): 9 s on 16 vCPUs (Intel Xeon).", "r²SCAN+SOC single point with density of states (12 atoms, 75 k-points, 600-point k-mesh for the density of states): 34 s on 16 vCPUs (Intel Xeon).", "Together these used 27 vCPU-minutes."]}}